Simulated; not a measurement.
{"formula": "In5GaS6", "space_group": "P2_1/m", "property": "refractive index and optical absorption", "method": {"name": "r²SCAN by independent particles, moved to HSE06's gap, without excitons, local fields, phonons or spin–orbit coupling", "program": "dft", "known_error": "In our tests on 54 crystals with direct gaps over 1.2 eV, it missed the refractive index measured below the gap by 3% on average, while Abbe numbers were about a quarter too high, and absorption near the edge was often only half the measured."}, "notes": ["The onsets share the error of HSE06's gap. In our tests on 150 semiconductors to which it gave 1 to 4 eV, HSE06 missed the measured gap by 0.3 eV on average, and was up to about 1 eV too narrow in ionic ones.", "Coordinates of k are in the reciprocal axes of the conventional cell.", "The remaining notes are on the crystal's structure and ground state.", "The gap in r²SCAN is typically 20 to 30% too narrow, by our tests."], "caution": "Some of these results are doubtful; see the notes after them.", "structure": {"cell": {"a": 8.831, "b": 3.923, "c": 17.421, "beta": 93.78}, "sites": [["In", "2e", 0.0364, 0.25, 0.1251], ["In", "2e", 0.1116, 0.25, 0.6182], ["In", "2e", 0.3124, 0.25, 0.5005], ["In", "2e", 0.657, 0.25, 0.9514], ["In", "2e", 0.7582, 0.25, 0.1863], ["Ga", "2e", 0.3311, 0.25, 0.2907], ["S", "2e", 0.0588, 0.25, 0.3646], ["S", "2e", 0.1649, 0.25, 1.0007], ["S", "2e", 0.3124, 0.25, 0.7326], ["S", "2e", 0.5342, 0.25, 0.087], ["S", "2e", 0.5965, 0.25, 0.5762], ["S", "2e", 0.7945, 0.25, 0.8212]], "relaxed_in": "r²SCAN", "starting_structure": "a guess, made by putting other elements into another crystal's structure, and relaxing or resizing it with learned potentials"}, "values": {"refractive_index_at_long_wavelengths": 2.75, "electronic_permittivity": 7.55, "refractive_index_at_589_nm": 3.11, "refractive_index_at_589_nm_by_polarisation": {"along b": 2.99, "at 27° from c": 3.03, "at 24° from a": 3.31}, "birefringence_at_long_wavelengths": 0.123, "birefringence_at_589_nm": 0.317, "abbe_number": null, "onset_of_direct_absorption_at_1_per_μm_eV": 1.72, "onset_above_band_gap_eV": 0.11, "onset_of_direct_absorption_at_10_per_μm_eV": 2.89, "direct_absorption_at_589_nm_per_μm": 2.6, "efficiency_of_an_ideal_solar_cell_0.5_μm_thick_by_direct_absorption_percent": 25.6}, "ground_state": {"method": "r²SCAN", "program": "dft", "energy_above_hull_meV_per_atom": 79, "magnetic_order": "none"}, "notes_on_the_results": {"notes": ["Every transition is moved up by 0.35 eV, which makes the least direct gap 1.64 eV, as in HSE06. The band gap in HSE06 is 1.61 eV, and without phonons nothing is absorbed between the two.", "The transition across r²SCAN's least direct gap, at a point near k = (0.31, 0, 0.17), is weak: its Kane energy 2|p|²/m is 0.63 eV, as a mean over polarisations. The first transition at that point whose mean Kane energy is 1 eV or more lies 0.89 eV higher.", "Some polarisation reaches 1 per μm at 1.65 eV, and at 2.17 eV all of them do, a spread of 0.51 eV. The first polarisation lies at 16° from c and the last along b, 90° apart.", "Up to 9 eV, the mean ε₂, smoothed by 0.1 eV, has a peak of 11 at 5.3 eV.", "Light of 589 nm lies above the direct gap, so the index there is the real part of a complex one, which we haven't tested and which can change fast with the wavelength. The mean index rises by 0.2184 from 656 to 486 nm, for an Abbe number of 9.7, which doesn't count, since the crystal absorbs at or near those wavelengths.", "Sunlight (AM1.5G) offers 25.1 mA/cm² above the band gap of 1.61 eV, of which a film 500 nm thick on a mirror, with no reflection at its front, absorbs 21.3. With only the radiative loss of a perfect absorber with that gap, a film's efficiency would be 25.6%."]}, "run_times": {"this_property": ["HSE06 single point with band energies (24 atoms, 30 k-points, bands at 6 k-points): 44 s on 32 vCPUs (AMD EPYC).", "r²SCAN single point with independent-particle optics (24 atoms, 36 k-points, 18-point k-mesh for the optics, 224 bands, k·p interpolation between the k-points): 34 s on 16 vCPUs (AMD EPYC).", "r²SCAN single point with independent-particle optics (24 atoms, 36 k-points, 1 k-point for the optics, 36 empty bands): 17 s on 16 vCPUs (AMD EPYC).", "Together these used 37 vCPU-minutes."]}}